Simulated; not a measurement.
{"material": "amorphous Sn₆₉W₁₆Zn₁₅ oxide", "family": "amorphous oxide semiconductors", "design": {"base": "Sn", "second": "Zn", "second_percent": 15, "third": "W", "third_percent": 16, "fourth": null, "fourth_percent": 0}, "nominal_atomic_percent": {"O": 66.78, "Sn": 22.92, "W": 5.32, "Zn": 4.98}, "method": "One cell of this glass, which learned potentials quenched from the melt and DFT then relaxed. One cell's values scatter about the glass's. Springs kept the hot anions from pairing. So fast a quench leaves more disorder than a real glass has, and the composition may really crystallise or unmix. VASP then calculated the cells in r²SCAN+rVV10 at one k-point, without spin. A cell counts as relaxed if no force is over 0.15 eV/Å. A learned potential proposes how the ions follow a strain or a field, and directions in which it slides are pinned. That can leave one cell's modulus a fifth too high. The moduli are Voigt's averages, an upper bound. Neighbours are counted within 1.32 times the cation's usual distance to its three nearest anions, and their means are over the cations. The mean bond length averages each kind of bond's median. The formation energy is from the elements' crystals and molecules, whose runs had their own cutoff and k-meshes, with no correction. The electrons' responses are plain r²SCAN's. The spectrum is of independent electrons on a finer mesh, with the empty bands raised by HSE06's shift. Tauc's line is fitted where α is 30,000 to 200,000 per cm, and no gap is given where it ends well below the cells' lowest transitions. The index is at 633 nm, from ε∞ in a finite field, with that spectrum's dispersion.", "check_against_measurements": {"summary": "Against measurements on dense films and bulk glasses of oxides and oxynitrides, this method's mean error, and its root-mean-square error in a change, were: density 1% low and 5% (45 cases); Young's modulus 18% low and 21% (29 cases); index 1% high and 3% (34 cases); dielectric constant κ 3% low and 37% (76 cases); Tauc gap 13% low and 23% (31 cases, and 1 with no value). Over amorphous materials of all sorts, they were 1% high and 2% for 50 bond lengths, and 1% high and 13% for 53 coordination numbers. No formation energy or thermal conductivity was compared.", "properties": {"density": {"bar": "met", "least_change_taken_as_resolved": "12%"}, "Young's modulus": {"bar": "missed, with an error in a change of 21% (23% among films), against a bar of 11% and 64% for predicting no change", "least_change_taken_as_resolved": "26%"}, "refractive index": {"bar": "missed, with an error in a change of 4.1% among films, against a bar of 3.5% and 19% for predicting no change", "least_change_taken_as_resolved": "7%"}, "dielectric constant κ": {"bar": "missed, with an error in a change of 37% (45% among films), against a bar of 15% and 90% for predicting no change", "least_change_taken_as_resolved": "57%"}, "mean bond length": {"bar": "missed, with an error in a change of 2.7% among films, against a bar of 2% and 22% for predicting no change", "least_change_taken_as_resolved": "4%"}, "mean coordination number": {"bar": "missed, with an error in a change of 13% (15% among films), against a bar of 10% and 69% for predicting no change", "least_change_taken_as_resolved": "17%"}}}, "atoms_in_the_cell": {"O": 69, "Sn": 23, "W": 6, "Zn": 5}, "density_g_per_cm3": 6.641, "youngs_modulus_gpa": 114.925, "mean_coordination": 5.529, "mean_bond_length_angstrom": 2.017, "formation_energy_ev_per_atom": -1.824, "bulk_modulus_gpa": 99.679, "shear_modulus_gpa": 43.937, "failures": [], "structure_from_the_learned_potential": {"cubic_cell_side_angstrom": 10.984, "positions_angstrom": {"O": [[9.814, 1.194, 4.007], [1.584, 1.258, 3.85], [5.892, 5.017, 3.564], [8.598, 1.293, 1.58], [6.049, 1.687, 7.965], [1.693, 2.366, 6.462], [3.764, 0.082, 8.134], [9.484, 4.073, 9.528], [9.015, 1.353, 7.814], [9.4, 9.491, 2.289], [6.984, 4.66, 8.674], [8.581, 6.907, 2.305], [5.954, 10.113, 5.825], [2.35, 8.898, 2.19], [7.345, 8.792, 0.694], [0.528, 9.648, 3.846], [4.689, 4.403, 1.283], [1.699, 3.37, 9.64], [6.404, 0.706, 0.191], [7.041, 1.409, 5.193], [4.013, 4.852, 9.544], [4.707, 2.405, 10.064], [10.955, 2.491, 0.503], [2.562, 6.014, 7.643], [9.09, 6.3, 7.146], [2.842, 8.193, 10.24], [1.445, 5.863, 4.922], [0.112, 8.928, 10.855], [7.224, 3.442, 0.21], [7.106, 8.027, 7.482], [3.023, 10.747, 10.743], [0.111, 4.457, 2.886], [3.67, 5.994, 3.183], [8.42, 3.82, 2.912], [8.304, 3.88, 6.274], [4.368, 10.299, 2.671], [2.706, 2.076, 1.076], [0.146, 4.386, 7.417], [6.127, 7.628, 2.877], [6.896, 10.374, 8.697], [5.483, 4.613, 6.556], [1.893, 4.916, 0.93], [1.255, 8.527, 8.049], [5.76, 6.914, 9.484], [3.538, 4.013, 4.959], [0.586, 0.044, 1.532], [3.923, 6.887, 5.579], [7.212, 10.172, 3.229], [3.706, 3.006, 7.534], [4.419, 7.213, 1.0], [6.788, 5.89, 0.859], [5.209, 9.523, 10.358], [6.363, 6.705, 5.474], [9.61, 9.076, 8.33], [0.23, 6.978, 2.355], [0.57, 6.063, 9.715], [8.823, 10.273, 6.149], [10.557, 3.286, 5.132], [10.945, 7.505, 6.114], [3.955, 8.312, 7.74], [0.955, 0.264, 9.18], [8.699, 8.378, 4.519], [0.183, 0.26, 6.156], [3.9, 0.688, 4.822], [2.847, 9.185, 5.434], [9.284, 5.796, 4.455], [6.023, 1.904, 2.716], [9.582, 5.17, 0.785], [8.552, 7.118, 9.854]], "Sn": [[8.037, 5.189, 10.367], [7.307, 5.512, 6.799], [5.337, 3.534, 8.481], [10.601, 7.722, 9.432], [6.945, 8.496, 9.584], [1.994, 7.592, 6.297], [2.446, 9.801, 8.977], [3.3, 3.617, 0.081], [3.817, 6.831, 9.162], [10.616, 5.452, 5.845], [2.05, 4.039, 7.763], [5.38, 8.299, 6.319], [0.33, 8.967, 1.826], [5.245, 0.439, 9.507], [3.866, 9.213, 0.886], [5.713, 0.3, 4.041], [2.562, 10.309, 3.809], [8.99, 8.258, 6.545], [1.381, 1.058, 0.03], [9.573, 10.19, 4.232], [1.715, 5.765, 2.828], [7.384, 0.482, 6.979], [0.171, 4.358, 10.698]], "W": [[0.537, 1.735, 5.221], [7.051, 1.977, 1.226], [9.472, 5.262, 2.712], [7.663, 8.514, 2.416], [5.34, 5.955, 1.906], [4.663, 5.305, 4.921]], "Zn": [[9.347, 3.227, 7.836], [8.37, 2.765, 4.655], [10.431, 1.522, 2.121], [10.352, 10.945, 8.04], [3.594, 1.311, 6.591]]}}, "structure_relaxed_by_dft": {"cubic_cell_side_angstrom": 10.959, "positions_angstrom": {"O": [[9.789, 1.217, 4.017], [1.566, 1.262, 3.83], [5.89, 5.009, 3.568], [8.599, 1.297, 1.61], [6.05, 1.685, 7.962], [1.692, 2.382, 6.44], [3.759, 0.083, 8.109], [9.475, 4.066, 9.504], [8.999, 1.35, 7.796], [9.361, 9.476, 2.247], [6.981, 4.65, 8.674], [8.556, 6.892, 2.288], [5.934, 10.093, 5.798], [2.329, 8.851, 2.188], [7.316, 8.755, 0.697], [0.49, 9.622, 3.837], [4.684, 4.371, 1.297], [1.708, 3.346, 9.615], [6.442, 0.671, 0.159], [7.011, 1.419, 5.179], [4.009, 4.835, 9.533], [4.711, 2.385, 10.068], [10.934, 2.482, 0.497], [2.565, 5.999, 7.622], [9.091, 6.289, 7.134], [2.817, 8.167, 10.226], [1.443, 5.846, 4.904], [0.114, 8.908, 10.816], [7.219, 3.43, 0.203], [7.1, 7.986, 7.452], [3.027, 10.722, 10.72], [0.127, 4.424, 2.887], [3.666, 5.988, 3.187], [8.399, 3.822, 2.9], [8.263, 3.884, 6.267], [4.352, 10.265, 2.659], [2.701, 2.06, 1.097], [0.15, 4.388, 7.43], [6.075, 7.628, 2.893], [6.871, 10.331, 8.657], [5.462, 4.625, 6.566], [1.9, 4.908, 0.931], [1.25, 8.499, 8.017], [5.75, 6.887, 9.438], [3.526, 3.999, 4.979], [0.608, 0.04, 1.537], [3.908, 6.887, 5.562], [7.207, 10.176, 3.233], [3.713, 2.986, 7.535], [4.4, 7.186, 0.993], [6.781, 5.868, 0.873], [5.194, 9.489, 10.335], [6.342, 6.687, 5.454], [9.58, 9.053, 8.297], [0.213, 6.95, 2.356], [0.6, 6.055, 9.692], [8.799, 10.254, 6.108], [10.524, 3.3, 5.146], [10.916, 7.501, 6.063], [3.956, 8.306, 7.738], [0.96, 0.263, 9.149], [8.633, 8.357, 4.479], [0.205, 0.262, 6.166], [3.874, 0.691, 4.8], [2.81, 9.18, 5.411], [9.276, 5.796, 4.448], [5.989, 1.897, 2.69], [9.587, 5.17, 0.784], [8.54, 7.102, 9.836]], "Sn": [[8.034, 5.177, 10.359], [7.29, 5.528, 6.816], [5.339, 3.522, 8.48], [10.582, 7.698, 9.389], [6.936, 8.471, 9.561], [1.984, 7.573, 6.268], [2.445, 9.773, 8.948], [3.302, 3.595, 0.092], [3.801, 6.811, 9.155], [10.597, 5.424, 5.839], [2.06, 4.027, 7.737], [5.369, 8.284, 6.305], [0.31, 8.941, 1.813], [5.231, 0.432, 9.489], [3.854, 9.183, 0.891], [5.685, 0.313, 4.022], [2.527, 10.294, 3.784], [8.984, 8.242, 6.502], [1.383, 1.054, 0.023], [9.502, 10.183, 4.177], [1.715, 5.748, 2.821], [7.37, 0.488, 6.96], [0.184, 4.347, 10.662]], "W": [[0.518, 1.733, 5.212], [7.046, 1.958, 1.214], [9.469, 5.261, 2.707], [7.625, 8.485, 2.432], [5.328, 5.935, 1.912], [4.651, 5.298, 4.924]], "Zn": [[9.323, 3.223, 7.812], [8.341, 2.782, 4.644], [10.446, 1.553, 2.139], [10.33, 10.916, 8.034], [3.572, 1.317, 6.564]]}}, "run_times": ["melt and quench on the learned potential PET-MAD-S 1.6 (with VASP's single points, to correct its pressure), 6 runs (99 to 103 atoms): 2,829 to 4,502 s each on 16 vCPUs (AMD EPYC, Intel Xeon).", "r²SCAN+rVV10 relaxation in VASP, 6 runs (99 to 103 atoms): 1,064 to 7,480 s each on 16 vCPUs (AMD EPYC, Intel Xeon).", "r²SCAN response to a field in VASP, 4 runs (99 to 103 atoms): 1,471 to 5,942 s each on 16 vCPUs (AMD EPYC, Intel Xeon).", "r²SCAN+rVV10 force constants in VASP, 4 runs (99 to 103 atoms): 1,233 to 2,563 s each on 16 vCPUs (AMD EPYC, Intel Xeon).", "r²SCAN+rVV10 elastic constants in VASP, 6 runs (99 to 103 atoms): 1,991 to 4,071 s each on 16 vCPUs (AMD EPYC).", "HSE06 levels in VASP, 4 runs (99 to 103 atoms): 236 to 463 s each on 16 vCPUs (AMD EPYC, Intel Xeon).", "r²SCAN optical spectrum in VASP, 4 runs (99 to 103 atoms): 2,251 to 2,521 s each on 16 vCPUs (AMD EPYC, Intel Xeon)."]}